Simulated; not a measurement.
{"material": "amorphous SiO₂/largely crystalline HfO₂ with an oxide layer of 75% Po and 25% La", "family": "dipole layers between amorphous silica and largely crystalline hafnia", "design": {"dopant": "La", "codopant": "Po", "share": 75}, "added_cations_1e14_per_cm2": {"La": 1.81, "Po": 5.44}, "method": "Learned potentials made this structure. NEP89 quenched the two films, and PET-MAD relaxed them, and then, with every mass set to 25 u, melted the middle of the stack at 5000 K, held it at 3200 K for 4.5 ps, cooled it to 1400 K in 9 ps and then to 100 K, and relaxed it. r²SCAN at 500 eV (PAW, Γ point, dipole correction) then relaxed it for up to 12 steps, towards 0.12 eV/Å. Atoms tagged 0 stayed where the potentials put them, and those tagged 2 moved as one body. The undoped stacks' and crystalline oxides' values were calculated beforehand in the DFT code, with the same PAW files. A threshold shift is the vacuum step of a blank, which is the same stack with a layer of HfO₂, less this stack's.", "check_against_measurements": "This method missed its check: for six elements, differences between mean shifts were 0.32 V off, where 0.25 was allowed and predicting no change gives 0.44. That supports a large change's direction, and not its size. The other quantities are unchecked. No measured shift was compared for Po.", "limits": "There is no silicon channel, gate metal or fixed charge, and the layer was put at the interface by hand. The potentials have no explicit long-range electrostatics. PET-MAD's energies favour large dipoles more than r²SCAN's do, so it probably exaggerates differences between layers. The slab's free faces can set its gap. The melt's height is fixed by an assumed volume for each oxide, which the added thickness mostly repeats.", "note": "This is one small glass. Its step scatters from glass to glass by 0.6 to 1.2 V, depending on the layer, so only the mean of many is a prediction. A state's shares are as the DFT code divides it among the atoms, and another division would give other shares.", "zero_of_the_shifts": "The blank only adds HfO₂ to HfO₂, which should shift nothing, yet its vacuum step lies 0.26 ± 0.05 V from that of the stack with no layer, for an unknown cause. So the zero of these shifts is unsure by about that much, and those from the blank were mostly more negative than the measured ones.", "threshold_shift_of_all_cells_V": {"mean": -0.697, "standard_error": 0.066, "cells": 127, "mean_from_the_stack_with_no_layer": -0.438}, "r2SCAN": {"vacuum_step_hafnia_less_silica_eV": -1.001, "slab_gap_eV": 1.96, "highest_filled_state_shares": {"O": 0.94, "Si": 0.0, "Hf": 0.05, "Po": 0.0, "La": 0.0}, "lowest_empty_state_shares": {"O": 0.45, "Si": 0.0, "Hf": 0.02, "Po": 0.52, "La": 0.01}, "threshold_shift_V": -0.775, "largest_force_left_eV_per_angstrom": 0.078, "dopants": {"La": {"effective_coordination_number": 5.6, "oxygen_bond_angstrom": 2.459, "share_of_its_oxygens_on_Si": 0.33, "share_of_its_oxygens_on_Hf": 0.67}, "Po": {"effective_coordination_number": 4.03, "oxygen_bond_angstrom": 2.123, "share_of_its_oxygens_on_Si": 0.41, "share_of_its_oxygens_on_Hf": 0.5}}, "Si_O_Si_bridges": 41, "oxygens_on_one_Si": 14, "O_O_bonds": 0}, "structure_from_the_learned_potentials": {"cell_angstrom": [10.5, 10.5, 30.0], "elements": "O O Si O Si Si Si O O O O Si O O O O O O O Si O Si O Si O Si Si O O Si O Si O O O O O Si O O Si O Si Si O O Si O O O O Si Si O O O Si O Si O O O O O O O O Si O Si Si O O O O O Hf O O Hf Hf Hf O O Hf O O O O O Hf O O Hf Hf Hf Hf O O O O O Hf O Hf O O O Hf O O O O O O O Hf Hf Hf Hf Hf O Hf Hf O O O O O O Hf O O Hf O O O Hf O O Hf O O O O Po O O O O O La O O O O Po Po O O Po La O O Po Po O", "tags": "10101110010010010110101010010010010000111011101000000100111001110110001011212111111121122221121212111121122121122222111111212111111121111221111111111111111111111111111", "positions_angstrom": [[3.751, 1.494, 10.1], [4.858, 1.587, 7.663], [4.907, 6.768, 9.554], [4.294, 5.002, 6.741], [2.866, 6.167, 14.813], [4.226, 1.946, 11.638], [4.555, 9.916, 13.242], [9.667, 4.363, 6.146], [8.791, 8.791, 8.289], [2.9, 2.177, 12.526], [9.619, 6.216, 7.809], [8.195, 3.984, 6.766], [5.382, 8.696, 12.555], [8.882, 0.385, 5.194], [7.023, 5.058, 6.41], [0.931, 0.732, 20.247], [2.601, 3.229, 5.93], [2.976, 9.753, 13.456], [5.214, 3.196, 11.72], [2.325, 1.642, 6.03], [2.968, 5.782, 13.224], [7.65, 1.052, 6.04], [8.859, 0.877, 18.334], [9.894, 7.629, 8.545], [5.862, 7.875, 10.191], [5.708, 5.776, 6.998], [1.197, 8.036, 6.27], [1.758, 4.634, 11.188], [0.794, 8.129, 7.867], [0.125, 5.529, 6.715], [0.232, 9.266, 11.986], [8.999, 10.402, 8.295], [2.305, 1.253, 7.634], [7.671, 3.126, 13.052], [0.942, 1.291, 5.288], [7.701, 0.554, 7.592], [5.988, 5.991, 8.586], [3.509, 1.893, 8.54], [7.061, 10.059, 10.889], [10.306, 6.974, 12.876], [6.561, 3.939, 12.203], [0.524, 9.231, 5.417], [8.238, 0.684, 10.953], [6.538, 8.62, 11.414], [8.783, 0.726, 12.451], [8.339, 3.732, 8.363], [2.692, 5.888, 11.619], [3.242, 3.494, 8.55], [4.696, 9.592, 7.106], [5.389, 7.23, 6.336], [7.774, 2.646, 5.987], [4.857, 0.524, 6.405], [4.173, 8.086, 7.014], [0.64, 2.128, 10.978], [3.883, 7.493, 8.508], [3.593, 0.827, 5.421], [8.308, 3.646, 9.978], [7.255, 4.572, 10.838], [0.338, 7.734, 11.51], [1.544, 5.079, 7.375], [6.196, 0.616, 5.507], [7.791, 2.155, 10.412], [8.948, 5.67, 15.551], [10.048, 7.399, 10.138], [0.556, 6.672, 5.649], [9.326, 0.273, 9.816], [4.044, 5.96, 10.679], [10.387, 0.167, 5.774], [2.803, 8.039, 6.153], [2.924, 4.26, 7.145], [0.47, 3.677, 11.446], [10.269, 0.291, 7.385], [2.585, 2.72, 22.052], [4.156, 6.34, 17.827], [6.147, 4.496, 22.982], [7.791, 7.827, 12.081], [1.872, 6.243, 23.959], [8.797, 3.711, 17.919], [10.276, 5.835, 20.473], [1.728, 6.509, 20.088], [7.942, 2.153, 16.8], [8.246, 7.314, 16.771], [6.361, 1.213, 17.79], [8.568, 7.798, 22.006], [9.558, 0.994, 23.736], [3.536, 7.583, 20.084], [8.596, 1.216, 21.992], [6.146, 0.996, 22.989], [8.344, 2.744, 24.083], [3.202, 7.994, 23.92], [7.035, 6.248, 22.364], [10.452, 3.676, 12.981], [8.606, 8.526, 18.329], [1.873, 9.74, 23.962], [4.036, 8.043, 22.046], [7.036, 2.745, 22.364], [3.164, 4.583, 17.86], [8.342, 6.238, 24.079], [5.141, 6.174, 21.352], [8.222, 0.907, 15.181], [1.428, 6.846, 15.269], [9.395, 8.632, 15.38], [9.559, 4.494, 23.724], [7.279, 3.143, 20.22], [7.236, 10.052, 18.736], [3.198, 0.992, 23.91], [0.121, 2.736, 23.02], [9.36, 6.146, 18.103], [7.036, 9.746, 22.367], [8.52, 4.476, 21.99], [2.596, 6.21, 22.073], [8.341, 9.74, 24.09], [0.12, 6.242, 23.023], [0.12, 9.74, 23.032], [6.145, 7.996, 22.991], [0.833, 4.489, 24.796], [4.05, 4.487, 22.045], [4.131, 0.874, 22.062], [9.319, 2.205, 13.751], [8.835, 4.55, 19.886], [1.892, 2.447, 20.053], [0.635, 0.903, 13.789], [9.558, 7.994, 23.732], [9.309, 7.707, 20.031], [3.2, 4.496, 23.908], [6.725, 3.304, 15.885], [6.494, 0.625, 20.277], [2.738, 9.735, 22.144], [5.7, 8.673, 18.804], [5.083, 2.778, 21.521], [5.46, 6.783, 19.239], [5.115, 9.658, 21.598], [0.832, 0.994, 24.806], [9.552, 1.086, 20.181], [9.765, 4.161, 10.458], [6.972, 9.158, 16.494], [0.684, 8.171, 19.986], [1.872, 2.741, 23.957], [0.831, 7.988, 24.804], [1.984, 2.726, 17.943], [5.533, 2.208, 19.4], [8.433, 9.661, 20.499], [4.073, 7.183, 15.165], [1.544, 9.737, 16.241], [7.223, 7.211, 14.765], [10.241, 4.689, 16.776], [10.287, 3.033, 20.08], [3.686, 1.404, 20.004], [2.962, 4.42, 20.108], [4.956, 3.765, 18.243], [3.708, 0.682, 16.862], [5.719, 5.192, 15.713], [6.203, 5.219, 13.165], [1.544, 5.679, 18.291], [7.456, 6.257, 20.214], [5.296, 10.072, 14.703], [0.748, 8.71, 14.518], [7.443, 9.612, 14.555], [4.963, 0.66, 12.282], [6.652, 6.429, 17.506], [1.988, 1.285, 16.197], [4.388, 8.898, 16.687], [1.89, 7.273, 11.316], [3.112, 4.814, 15.755], [8.255, 6.191, 13.281], [1.574, 0.574, 11.985], [9.723, 2.801, 15.703]]}, "structure_after_r2SCAN": {"cell_angstrom": [10.5, 10.5, 30.0], "elements": "O O Si O Si Si Si O O O O Si O O O O O O O Si O Si O Si O Si Si O O Si O Si O O O O O Si O O Si O Si Si O O Si O O O O Si Si O O O Si O Si O O O O O O O O Si O Si Si O O O O O Hf O O Hf Hf Hf O O Hf O O O O O Hf O O Hf Hf Hf Hf O O O O O Hf O Hf O O O Hf O O O O O O O Hf Hf Hf Hf Hf O Hf Hf O O O O O O Hf O O Hf O O O Hf O O Hf O O O O Po O O O O O La O O O O Po Po O O Po La O O Po Po O", "tags": "10101110010010010110101010010010010000111011101000000100111001110110001011212111111121122221121212111121122121122222111111212111111121111221111111111111111111111111111", "positions_angstrom": [[3.769, 1.529, 10.109], [4.858, 1.587, 7.663], [4.96, 6.833, 9.535], [4.294, 5.002, 6.741], [2.91, 6.424, 14.729], [4.28, 2.088, 11.607], [4.575, 10.062, 13.157], [9.667, 4.363, 6.146], [8.791, 8.791, 8.289], [2.934, 2.308, 12.468], [9.619, 6.216, 7.809], [8.195, 3.984, 6.766], [5.352, 8.848, 12.412], [8.882, 0.385, 5.194], [7.023, 5.058, 6.41], [1.115, 0.931, 20.016], [2.601, 3.229, 5.93], [2.982, 9.956, 13.284], [5.25, 3.353, 11.641], [2.325, 1.642, 6.03], [2.98, 5.965, 13.164], [7.65, 1.052, 6.04], [9.039, 1.13, 18.147], [9.894, 7.629, 8.545], [5.933, 7.976, 10.084], [5.708, 5.776, 6.998], [1.197, 8.036, 6.27], [1.808, 4.802, 11.096], [0.794, 8.129, 7.867], [0.125, 5.529, 6.715], [0.346, 9.393, 11.947], [8.999, 10.402, 8.295], [2.305, 1.253, 7.634], [7.733, 3.309, 12.953], [0.942, 1.291, 5.288], [7.701, 0.554, 7.592], [5.988, 5.991, 8.586], [3.509, 1.893, 8.54], [7.026, 10.224, 10.808], [10.346, 7.11, 12.821], [6.59, 4.116, 12.144], [0.524, 9.231, 5.417], [8.247, 0.795, 10.914], [6.549, 8.762, 11.316], [8.796, 0.823, 12.412], [8.339, 3.732, 8.363], [2.738, 6.045, 11.562], [3.242, 3.494, 8.55], [4.696, 9.592, 7.106], [5.389, 7.23, 6.336], [7.774, 2.646, 5.987], [4.857, 0.524, 6.405], [4.173, 8.086, 7.014], [0.67, 2.32, 10.865], [3.883, 7.493, 8.508], [3.593, 0.827, 5.421], [8.332, 3.774, 9.963], [7.277, 4.731, 10.771], [0.392, 7.854, 11.469], [1.544, 5.079, 7.375], [6.196, 0.616, 5.507], [7.851, 2.285, 10.416], [9.123, 5.957, 15.325], [10.066, 7.463, 10.14], [0.556, 6.672, 5.649], [9.339, 0.328, 9.803], [4.129, 6.07, 10.702], [10.387, 0.167, 5.774], [2.803, 8.039, 6.153], [2.924, 4.26, 7.145], [0.508, 3.868, 11.344], [10.269, 0.291, 7.385], [2.764, 2.952, 21.843], [4.321, 6.574, 17.646], [6.327, 4.726, 22.776], [7.819, 8.03, 12.01], [2.052, 6.472, 23.753], [9.074, 4.004, 17.748], [10.44, 6.07, 20.252], [1.883, 6.764, 19.912], [8.156, 2.45, 16.666], [8.377, 7.584, 16.573], [6.539, 1.489, 17.583], [8.745, 8.034, 21.794], [9.737, 1.223, 23.531], [3.704, 7.814, 19.88], [8.766, 1.438, 21.788], [6.325, 1.225, 22.784], [8.523, 2.973, 23.878], [3.382, 8.224, 23.714], [7.215, 6.478, 22.158], [10.513, 3.866, 12.879], [8.77, 8.797, 18.116], [2.052, 9.969, 23.757], [4.217, 8.282, 21.854], [7.216, 2.974, 22.158], [3.31, 4.821, 17.746], [8.521, 6.468, 23.873], [5.321, 6.398, 21.149], [8.254, 1.154, 15.054], [1.487, 7.13, 15.171], [9.448, 8.943, 15.165], [9.739, 4.724, 23.518], [7.45, 3.385, 20.011], [7.388, 10.309, 18.524], [3.378, 1.221, 23.704], [0.301, 2.966, 22.815], [9.595, 6.478, 17.824], [7.216, 9.975, 22.161], [8.694, 4.7, 21.79], [2.779, 6.439, 21.87], [8.521, 9.969, 23.884], [0.3, 6.471, 22.817], [0.299, 9.969, 22.826], [6.325, 8.225, 22.785], [1.012, 4.719, 24.591], [4.228, 4.717, 21.855], [4.323, 1.098, 21.864], [9.387, 2.38, 13.65], [9.028, 4.749, 19.721], [2.051, 2.646, 19.882], [0.669, 1.062, 13.639], [9.737, 8.224, 23.527], [9.466, 7.946, 19.813], [3.38, 4.725, 23.703], [7.004, 3.668, 15.754], [6.651, 0.885, 20.07], [2.921, 9.964, 21.941], [5.868, 8.896, 18.645], [5.259, 3.014, 21.311], [5.642, 7.002, 19.067], [5.301, 9.885, 21.388], [1.012, 1.224, 24.6], [9.731, 1.28, 19.991], [9.78, 4.358, 10.395], [7.05, 9.412, 16.367], [0.84, 8.418, 19.803], [2.051, 2.97, 23.751], [1.011, 8.218, 24.598], [2.096, 2.977, 17.742], [5.701, 2.457, 19.201], [8.58, 9.896, 20.287], [4.1, 7.467, 15.046], [1.573, 10.09, 16.097], [7.296, 7.457, 14.63], [10.452, 5.023, 16.581], [10.464, 3.232, 19.928], [3.86, 1.641, 19.788], [3.108, 4.663, 19.896], [5.134, 4.037, 18.046], [3.83, 0.975, 16.628], [5.795, 5.442, 15.61], [6.251, 5.396, 13.096], [1.69, 5.954, 18.084], [7.641, 6.486, 20.006], [5.309, 10.186, 14.61], [0.826, 9.013, 14.385], [7.469, 9.87, 14.44], [5.054, 0.859, 12.301], [6.828, 6.655, 17.34], [2.116, 1.59, 16.019], [4.433, 9.126, 16.656], [1.95, 7.429, 11.24], [3.159, 5.059, 15.642], [8.316, 6.38, 13.19], [1.602, 0.772, 11.851], [9.93, 2.992, 15.542]]}, "run_times": ["melt and quench of 2 cells with the learned potential PET-MAD, 64 runs (167 atoms): 2,121 to 5,614 s each on 4 vCPUs (AMD EPYC, Intel Xeon).", "r²SCAN relaxation, 128 runs (167 atoms): 525 to 2,650 s each on 16 vCPUs (AMD EPYC, Intel Xeon).", "HSE06 single point, 4 runs (167 atoms): 605 to 1,013 s each on 16 vCPUs (AMD EPYC)."]}